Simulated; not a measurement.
{"formula": "SrIn2S4", "space_group": "Cccm", "property": "spin–orbit splittings at the band edges", "method": {"name": "r²SCAN with spin–orbit coupling", "program": "dft", "known_error": "In our tests on 11 semiconductors with no atom heavier than tellurium, r²SCAN's split-off energies were typically 5% under the measured ones (in Carrier and Wei, arXiv:cond-mat/0403409), while its gaps are usually too narrow, and its spin splittings have had only one test against measurement (Sakano et al., arXiv:1205.3005)."}, "notes": ["The bands, and so the gap, were made self-consistent with spin–orbit coupling, with no atom moved.", "The crystal has an inversion, which with time reversal keeps every level twofold, so no band's spins are split.", "Coordinates of k are in the reciprocal axes of the conventional cell.", "The remaining notes are on the crystal's structure and ground state.", "The gap in r²SCAN+rVV10 is typically 20 to 30% too narrow, by our tests."], "values": {"r²SCAN_gap_without_the_coupling_eV": 2.75, "r²SCAN_gap_with_the_coupling_eV": 2.75, "valence_top_at": "near k = (0, 0, 0.33)", "conduction_bottom_at": "Γ", "valence_spin_splitting_meV": 0, "valence_spin_splitting_coefficient_α_eV_Å": 0, "conduction_spin_splitting_meV": 0, "conduction_spin_splitting_coefficient_α_eV_Å": 0}, "structure": {"cell": {"a": 6.543, "b": 10.41, "c": 10.543}, "sites": [["Sr", "4a", 0, 0, 0.25], ["In", "8l", 0.0034, 0.2772, 0], ["S", "8k", 0.25, 0.25, 0.1774], ["S", "8l", 0.2176, 0.9262, 0]], "relaxed_in": "r²SCAN+rVV10", "starting_structure": "a calculated one from the Open Quantum Materials Database"}, "ground_state": {"method": "r²SCAN+rVV10", "program": "dft", "energy_above_hull_meV_per_atom": 16, "magnetic_order": "none"}, "notes_on_the_results": {"notes": ["Without the coupling, neither edge is a threefold level that lies clear of the other bands, so no split-off energy is given.", "The remaining notes are on the crystal's structure and ground state.", "The crystal lies 16 meV per atom above another structure of this formula, a measured one (COD 8104369) in space group Fddd."]}, "run_times": {"this_property": ["r²SCAN single point, 2 runs (14 atoms): 11 s (32 k-points) and 15 s (108 k-points) on 4 vCPUs (AMD EPYC).", "r²SCAN single point with band energies (14 atoms, 32 k-points, bands at 55 k-points): 10 s on 16 vCPUs (AMD EPYC).", "r²SCAN single point with band energies (14 atoms, 32 k-points, bands at 23 k-points): 17 s on 4 vCPUs (AMD EPYC).", "r²SCAN+SOC single point with band energies (14 atoms, 32 k-points, with a search for the band edges over many further k-points): 13 s on 16 vCPUs (AMD EPYC).", "Together these used 9.0 vCPU-minutes."]}}